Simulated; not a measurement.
{"formula": "TiVMoCo", "space_group": "P4mm", "property": "Bader charges", "method": {"name": "r²SCAN, with Bader's analysis of the density", "program": "our DFT code", "known_error": "In our tests on over 100 crystals, our DFT code's and VASP's mean charges of an element differed by 0.01 e in the median, and by about 0.3 e at most, in perchlorates, where our DFT code's match a calculation with all the electrons."}, "notes": ["A Bader charge is not an oxidation state: in a salt it's usually smaller, and in an alloy it also counts how the atoms share the space.", "Our own script averages the atoms' charges, and gives any maximum of the density on a bond between two like atoms of a non-metal or metalloid to those atoms.", "Electrons between the atoms, as in an electride, count as an atom's unless the density has a maximum there.", "The remaining notes are on the crystal's structure and ground state.", "r²SCAN puts the magnetic metals Cr, Fe and Co too low in energy beside many of their compounds, so one that has been made can seem unstable, most of all where that element is among its competing phases.", "r²SCAN can give a metal moments that are too large, or that the real one lacks, and can choose the wrong order."], "caution": "The crystal's structure or ground state is in some doubt; see the notes after the results.", "structure": {"cell": {"a": 3.049, "c": 5.98}, "sites": [["Ti", "1a", 0, 0, 0], ["V", "1a", 0, 0, 0.4902], ["Mo", "1b", 0.5, 0.5, 0.7293], ["Co", "1b", 0.5, 0.5, 0.2472]], "relaxed_in": "r²SCAN", "starting_structure": "a calculated one from the Alexandria database"}, "values": {"mean_charges_e": {"Ti": 1.21, "V": 0.76, "Mo": -0.87, "Co": -1.1}, "mean_basin_volumes_Å3": {"Ti": 10.0, "V": 10.8, "Mo": 18.5, "Co": 16.3}}, "ground_state": {"method": "r²SCAN", "program": "our DFT code", "energy_above_hull_meV_per_atom": 115, "magnetic_order": "antiferromagnetic", "kind_of_order_is_decided_in_this_method": false}, "notes_on_the_results": {"notes": ["The remaining notes are on the crystal's structure and ground state.", "The magnetic order is undecided, since the lowest states are too close to rank with confidence."]}, "run_times": {"this_property": ["Our DFT code, r²SCAN single point with Bader charges (8 atoms, 1,936 k-points, spin-polarised): 51 s on 16 vCPUs (Intel Xeon)."]}}